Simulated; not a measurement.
{"formula": "Ba2Pd8As", "space_group": "Amm2", "property": "electric field gradients and quadrupole couplings", "method": {"name": "r²SCAN", "program": "dft", "known_error": "In our tests on 74 crystals, 83 quadrupole couplings of various elements lay typically 10% from the measured ones, and within 25% four times in five, though small ones can be far off."}, "notes": ["The gradients are for atoms at rest. Vzz is the tensor's principal value of largest size. A coupling is the size of eQVzz/h, for the isotope's tabulated quadrupole moment Q (Stone, IAEA, INDC(NDS)-0833, 2021). A site's number counts its element's sites in the structure's order."], "caution": "Some of these results are doubtful; see the notes after them.", "values": {"sites": {"Ba": {"Vzz_1e21_V_per_m2": -4.0, "asymmetry": 0.55, "isotope": "137Ba", "quadrupole_coupling_size_MHz": 22.8, "highest_NQR_line_MHz": 12.0}, "Pd1": {"Vzz_1e21_V_per_m2": null}, "Pd2": {"Vzz_1e21_V_per_m2": null}, "Pd3": {"Vzz_1e21_V_per_m2": null}, "Pd4": {"Vzz_1e21_V_per_m2": null}, "Pd5": {"Vzz_1e21_V_per_m2": null}, "As": {"Vzz_1e21_V_per_m2": 2.98, "asymmetry": 0.93, "Vzz_axis": "along a", "isotope": "75As", "quadrupole_coupling_size_MHz": 22.4, "highest_NQR_line_MHz": 12.7}}}, "structure": {"cell": {"a": 4.392, "b": 18.387, "c": 5.429}, "sites": [["Ba", "4d", 0, 0.1209, 0], ["Pd", "2a", 0, 0, 0.4927], ["Pd", "2b", 0.5, 0, 0.1532], ["Pd", "4d", 0, 0.2081, 0.5022], ["Pd", "4e", 0.5, 0.1162, 0.4936], ["Pd", "4e", 0.5, 0.2507, 0.253], ["As", "2b", 0.5, 0, 0.6995]], "relaxed_in": "r²SCAN", "starting_structure": "a calculated one, made by putting other elements into a structure from the Materials Project or the Crystallography Open Database and relaxing it with the learned potential PET-OMat"}, "ground_state": {"method": "r²SCAN", "program": "dft", "energy_above_hull_meV_per_atom": 0, "magnetic_order": "none"}, "notes_on_the_results": {"notes": ["In 10²¹ V/m², Vzz comes out as +5.88 (asymmetry 0.56) at Pd1, −9.0 (asymmetry 0.58) at Pd2, −5.62 (asymmetry 0.54) at Pd3, +6.31 (asymmetry 0.86) at Pd4 and −5.04 (asymmetry 0.51) at Pd5. That isn't given as a value, since it's what is left of large parts that cancel, on which our codes have disagreed.", "By Löwdin's projections, As's p orbital along the axis of Vzz holds 1.16 electrons, and the two across it 1.19 each on average. These counts move charge from anions to cations, so they compare only between sites with like neighbours, and to about 0.03 electron. In our tests an imbalance of under 0.2 electron followed the gradient poorly.", "At Ba, a coarser mesh of k-points may change the gradient by up to a quarter, or by 0.04 × 10²¹ V/m² where it is small.", "Where the asymmetry is near 1, Vzz's sign and axis say little."]}, "run_times": {"this_property": ["r²SCAN single point with electric field gradients (11 atoms, 864 k-points): 39 s on 16 vCPUs (AMD EPYC).", "r²SCAN single point with electric field gradients (11 atoms, 432 k-points): 75 s on 4 vCPUs (AMD EPYC).", "r²SCAN single point (11 atoms, 432 k-points): 1.7 min on 4 vCPUs (AMD EPYC).", "Together these used 22 vCPU-minutes."]}}